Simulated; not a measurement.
{"formula": "Ca5Si2O8(CO3)", "space_group": "P2_1/c", "property": "point defect", "of": {"defect": "Li on Ca's site", "site": ["Ca", "4e", 0.3262, 0.0082, 0.1333]}, "method": {"name": "DD-RSH-CAM supercell at one k-point, with the atoms held where r²SCAN left them after a search in PBEsol, and corrected for its size", "program": "VASP 6.6.1, with our DFT code for the band gap and the permittivities, and pydefect 0.10.1 for the correction", "known_error": "Four deep acceptors' levels were 0.4 to 1.2 eV deeper than measured."}, "notes": ["This Li has no valence electron left to give once the defect's charge is −1, so at +1 the further holes are on the host's atoms. Only the nearest neighbours are listed, so longer bonds may be left out.", "The remaining notes are on the crystal's structure and ground state.", "The gap in r²SCAN is typically 20 to 30% too narrow, by our tests."], "caution": "Some of these results are doubtful; see the notes after them.", "structure": {"cell": {"a": 14.145, "b": 6.687, "c": 10.456, "beta": 101.35}, "sites": [["Ca", "4e", 0.0445, 0.0608, 0.2602], ["Ca", "4e", 0.111, 0.7418, 0.0323], ["Ca", "4e", 0.3262, 0.0082, 0.1333], ["Ca", "4e", 0.3308, 0.0086, 0.5458], ["Ca", "4e", 0.4264, 0.6599, 0.3595], ["Si", "4e", 0.1044, 0.2497, 0.0266], ["Si", "4e", 0.4434, 0.223, 0.3666], ["C", "4e", 0.2196, 0.6994, 0.3114], ["O", "4e", 0.0305, 0.1617, 0.8991], ["O", "4e", 0.0337, 0.1523, 0.6162], ["O", "4e", 0.1288, 0.7181, 0.2924], ["O", "4e", 0.1653, 0.0686, 0.1095], ["O", "4e", 0.17, 0.0766, 0.4769], ["O", "4e", 0.2638, 0.6974, 0.2141], ["O", "4e", 0.2703, 0.688, 0.4289], ["O", "4e", 0.3887, 0.1667, 0.7349], ["O", "4e", 0.4031, 0.505, 0.8607], ["O", "4e", 0.418, 0.1641, 0.9948], ["O", "4e", 0.4406, 0.7415, 0.1265]], "relaxed_in": "r²SCAN", "starting_structure": "a measured one from the Crystallography Open Database"}, "values": {"host_band_gap_eV": 8.55, "stable_charges": [1, 0, -1], "further_charges_may_be_stable": true, "transition_levels": [{"charges": "+1/0", "above_valence_band_eV": 0.42, "below_conduction_band_eV": 8.13}, {"charges": "0/-1", "above_valence_band_eV": 1.97, "below_conduction_band_eV": 6.58}]}, "ground_state": {"method": "r²SCAN", "program": "our DFT code", "energy_above_hull_meV_per_atom": 0, "magnetic_order": "none"}, "notes_on_the_results": {"notes": ["Charges from +1 to −1 were calculated, in a supercell of 152 atoms whose images lie 12.4 Å apart. There, at one mean-value k-point, away from Γ, VASP relaxed twelve defect structures with PBEsol, and then, with r²SCAN, the best at each charge that the defect held. A relaxation stops, often at its first step in the second functional, once it is predicted to gain under 4 meV more in the first or 8 meV in the second, and that gain is counted. One that runs out of steps may have up to 50 meV left. The size correction (after Kumagai and Oba) uses a static permittivity of 8.6 to 11.8 by axis. Of three sites it is on the one that is lowest at a charge of −1, by 0.47 and 0.61 eV in PBEsol. Its other charges were started only there, and on another site its levels may differ. Of the five sites that Ca has, only three were calculated.", "VASP then ran DD-RSH-CAM on three of the defect's structures and on the perfect cell, with the atoms held. Those are the states that were stable in r²SCAN or might become so, and the hybrid hasn't tested any other charge. The valence-band top is the perfect cell's highest level, moved by r²SCAN's step from its k-point to the true top, and the gap of 8.5 eV is DD-RSH-CAM's by our DFT code. DD-RSH-CAM's share of exact exchange falls from 100% at short range to 35% at long range, which is the inverse of the crystal's electronic permittivity, and is half way between at 0.3 Å.", "As the Fermi level rises through the gap, the defect's charge goes from +1 to 0, then −1. (+1/0) lies 0.42 eV above the valence-band top and 8.13 eV below the conduction-band bottom. (0/−1) lies 1.97 eV above the valence-band top and 6.58 eV below the conduction-band bottom.", "Counting from the valence-band top, the study from r²SCAN's energies, in HSE06's gap of 6.4 eV, has (0/−1) at 1.15 eV. That puts (0/−1) 5.24 eV below HSE06's conduction-band bottom. That study's energy at a charge of 0 isn't plain r²SCAN's, whose self-interaction tends to spread a carrier. The trapped hole's energy is taken from its orbital, as calculated in the same structure without that carrier.", "At a charge of −1, it has 3 O at 1.90 to 2.10 Å, where Ca had 7 O at 2.28 to 2.50 Å (of which 4 O are now 2.81 to 3.09 Å away), and lies 0.7 Å off the site. At a charge of 0, with one unpaired electron and 81% of the atoms' spin on one O, it has 3 O at 1.92 to 2.11 Å, where Ca had 7 O at 2.28 to 2.50 Å (of which 4 O are now 2.66 to 2.99 Å away), and lies 0.6 Å off the site. At a charge of +1, it has 4 O at 1.98 to 2.14 Å, where Ca had 7 O at 2.28 to 2.50 Å (of which 3 O are now 2.71 to 3.10 Å away), and lies 0.6 Å off the site, and one O atom has moved 1.5 Å off its site, and two O have formed a bond of 1.51 Å.", "At a charge of +1, DD-RSH-CAM leaves a force of 2.6 eV/Å, net of any in the perfect cell, on an atom, so that state might gain up to some tenths of an eV by relaxing. With self-interaction taken out, the study in r²SCAN traps a hole 1.15 eV from the valence-band top, at a charge of 0. Methods can differ by half an eV or more on such a carrier, even on one structure.", "No starting structure put a second hole into the first one's distortion, so a state with two may lie lower than any here, which would deepen its level or add one.", "In the study in r²SCAN, the last hole at a charge of +1 is bound hardly more deeply, if at all, than one that traps itself in the perfect crystal, which gains 0.97 eV with its self-interaction avoided. So it may belong or pass to the host, and that charge may not be stable. In our tests on nine oxides of Zn, Cd or main-group metals, DD-RSH-CAM's gap was always wider than the measured one, by 0.7 eV on average. So this gap may be too wide, and levels may lie nearer one edge or both than is given."]}, "run_times": {"this_property": ["Our DFT code, r²SCAN DFPT permittivity and Born charges with their ground state (76 atoms, 12 k-points, further k-points of its own for the field's response): 2.7 min on 16 vCPUs (Intel Xeon).", "Our DFT code, RPA@r²SCAN dielectric matrix at one q-point with its ground state (76 atoms, 2 k-points, 4,045 empty bands, 100 eV screening cutoff): 6.7 min on 16 vCPUs (AMD EPYC).", "Our DFT code, DD-RSH-CAM single point (76 atoms, 9 k-points): 8.8 min on 32 vCPUs (Intel Xeon).", "Our DFT code, DD-RSH-CAM's screened stand-in single point with band energies (76 atoms, 9 k-points, bands at 1 k-point): 7.0 min on 32 vCPUs (Intel Xeon).", "Our DFT code, r²SCAN single point (76 atoms, 12 k-points): 11 s on 16 vCPUs (AMD EPYC).", "Our DFT code, HSE06 single point with band energies (76 atoms, 9 k-points, bands at 1 k-point): 6.3 min on 32 vCPUs (AMD EPYC).", "Our DFT code, r²SCAN single point with band energies (76 atoms, 30 k-points, bands at 4 k-points): 28 s on 16 vCPUs (AMD EPYC).", "Our DFT code, r²SCAN DFPT Γ-point phonons, permittivity and Born charges with their ground state (76 atoms, 12 k-points, further k-points of its own for the field's response): 6.1 min on 16 vCPUs (AMD EPYC).", "pydefect, finite-size charge corrections, 23 runs: 2 to 6 s each on 4 vCPUs (AMD EPYC), summing to 73 s.", "Its runs, timed or not, include those on the perfect crystal, and the semilocal search for the defect's structures."]}}